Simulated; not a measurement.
{"formula": "Ag2TeSe", "space_group": "P1", "property": "electric field gradients and quadrupole couplings", "method": {"name": "r²SCAN+rVV10", "program": "dft", "known_error": "In our tests on 74 crystals, 83 quadrupole couplings of various elements lay typically 10% from the measured ones, and within 25% four times in five, though small ones can be far off."}, "notes": ["The gradients are for atoms at rest. Vzz is the tensor's principal value of largest size. A site's number counts its element's sites in the structure's order.", "Spin–orbit coupling is left out, which can move the gradients at and beside Te. In our tests it moved some heavy elements' by next to nothing, and Bi's in Bi₂Se₃ by over half."], "caution": "The crystal's structure or ground state is in some doubt; see the notes after the results.", "structure": {"cell": {"a": 4.401, "b": 6.535, "c": 7.267, "alpha": 87.1, "beta": 86.06, "gamma": 86.86}, "sites": [["Ag", "1a", 0, 0, 0], ["Ag", "1a", 0.0726, 0.526, 0.5127], ["Ag", "1a", 0.285, 0.9259, 0.6045], ["Ag", "1a", 0.7543, 0.4078, 0.9189], ["Te", "1a", 0.4829, 0.9357, 0.2294], ["Te", "1a", 0.5969, 0.5152, 0.2773], ["Se", "1a", 0.2787, 0.2716, 0.7747], ["Se", "1a", 0.7836, 0.7714, 0.7485]], "relaxed_in": "r²SCAN+rVV10", "starting_structure": "a calculated one from the Alexandria database"}, "values": {"sites": {"Ag1": {"Vzz_1e21_V_per_m2": 4.64, "asymmetry": 0.43, "Vzz_axis": "at 84° to its shortest bond (to Se)"}, "Ag2": {"Vzz_1e21_V_per_m2": 4.16, "asymmetry": 0.48, "Vzz_axis": "at 87° to its shortest bond (to Se)"}, "Ag3": {"Vzz_1e21_V_per_m2": -3.88, "asymmetry": 0.16, "Vzz_axis": "at 13° to its shortest bond (to Se)"}, "Ag4": {"Vzz_1e21_V_per_m2": 4.65, "asymmetry": 0.59, "Vzz_axis": "at 88° to its shortest bond (to Se)"}, "Te1": {"Vzz_1e21_V_per_m2": 53.9, "asymmetry": 0.4}, "Te2": {"Vzz_1e21_V_per_m2": 51.5, "asymmetry": 0.08}, "Se1": {"Vzz_1e21_V_per_m2": 10.2, "asymmetry": 0.43}, "Se2": {"Vzz_1e21_V_per_m2": 16.5, "asymmetry": 0.32}}}, "ground_state": {"method": "r²SCAN+rVV10", "program": "dft", "energy_above_hull_meV_per_atom": 96, "magnetic_order": "none"}, "notes_on_the_results": {"notes": ["By Löwdin's projections, Ag1's d orbitals hold 9.82 electrons, and dxy + dx²−y² − (dxz + dyz)/2 − dz² is −0.04, with z along the axis of Vzz; Ag2's d orbitals hold 9.81 electrons, and dxy + dx²−y² − (dxz + dyz)/2 − dz² is −0.07, with z along the axis of Vzz; Ag4's d orbitals hold 9.81 electrons, and dxy + dx²−y² − (dxz + dyz)/2 − dz² is +0.03, with z along the axis of Vzz. These counts move charge from anions to cations, so they compare only between sites with like neighbours, and to about 0.03 electron. A positive imbalance makes Vzz more positive, but uneven p orbitals, which aren't counted, often outweigh it.", "At Te1, Te2, Se1 and Se2, a coarser mesh of k-points may change the gradient by up to a quarter, or by 0.04 × 10²¹ V/m² where it is small.", "The remaining notes are on the crystal's structure and ground state.", "Started from a learned potential's guess instead, DFT relaxes the crystal into another form, with space group P1 and 24.62 Å³ per atom, which is 8 meV per atom lower, and which the energy above the hull doesn't count."]}, "run_times": {"this_property": ["r²SCAN+rVV10 single point with electric field gradients, 2 runs (8 atoms): 59 s (960 k-points) and 99 s (1,920 k-points) on 16 vCPUs (AMD EPYC).", "r²SCAN+rVV10 single point (8 atoms, 440 k-points): 39 s on 16 vCPUs (AMD EPYC).", "Together these used 53 vCPU-minutes."]}}